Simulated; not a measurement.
{"formula": "Ag2CdSiTe2Se2", "space_group": "C2", "property": "point defect", "of": {"defect": "N on Te's site"}, "method": {"name": "r²SCAN+rVV10 supercell at one k-point, searched from several starting structures in PBEsol, corrected for its size, and set against HSE06's band edges", "program": "VASP 6.6.1, with our DFT code for the band edges and the permittivity, and pydefect 0.10.1 for the correction", "known_error": "Twenty-four acceptors' levels were 0.26 eV from measured ones on average, and mostly too deep; formation energies were 0.5 eV off for Schottky and Frenkel pairs, nearly all in halides, and a like calculation of neutral oxygen vacancies was 0.8 eV off."}, "notes": ["Charges from +1 to −1 were calculated, in a supercell of 48 atoms whose images lie 11.4 Å apart. There, at one mean-value k-point, away from Γ, VASP relaxed eight defect structures with PBEsol, and then, with r²SCAN+rVV10, the best at each charge that the defect held. A relaxation stops, often at its first step in the second functional, once it is predicted to gain under 4 meV more in the first or 8 meV in the second, and that gain is counted. One that runs out of steps may have up to 50 meV left. The size correction (after Kumagai and Oba) uses a static permittivity of 10.2 to 11.5 by axis.", "Only the nearest neighbours are listed, so longer bonds may be left out.", "The remaining notes are on the crystal's structure and ground state.", "r²SCAN+rVV10 puts Cu's and Ag's filled d levels too high, so such a compound's gap is typically 0.6 to 1.1 eV too narrow, and can close.", "With spin–orbit coupling a gap in r²SCAN+rVV10 is usually too narrow, so it needn't be nearer the real one than the gap without."], "caution": "Some of these results are doubtful; see the notes after them.", "values": {"host_band_gap_eV": 1.33, "stable_charges": [0, -1], "transition_levels": [{"charges": "0/-1", "above_valence_band_eV": 0.07, "below_conduction_band_eV": 1.26, "kind": "shallow acceptor"}], "formation_energy_with_fermi_level_at_valence_band_top_eV": {"0": 3.83, "-1": 3.9}, "formation_energy_with_fermi_level_in_mid_gap_eV": 3.24, "growth_for_these_energies": {"favours_the_defect": "most", "chemical_potentials_from_elements_at_0_K_eV": {"N": -1.91, "Te": 0.0}, "in_equilibrium_with": ["the phases into which the crystal would decompose, in its place", "elemental Te", "solid CdTe from the Materials Project", "solid SiSe₂ (structure by analogy)", "solid Si₃N₄ from the Materials Project", "solid Cd₄SiSe₆ from the Materials Project"]}}, "structure": {"cell": {"a": 13.541, "b": 6.044, "c": 6.004, "beta": 114.75}, "sites": [["Ag", "4c", 0.2487, 0, 0.2842], ["Cd", "2a", 0, 0.533, 0], ["Si", "2b", 0, 0.051, 0.5], ["Te", "4c", 0.1277, 0.8039, 0.8387], ["Se", "4c", 0.1102, 0.253, 0.3738]], "relaxed_in": "r²SCAN+rVV10", "starting_structure": "a calculated one from the Open Quantum Materials Database"}, "ground_state": {"method": "r²SCAN+rVV10", "program": "our DFT code", "energy_above_hull_meV_per_atom": 60, "magnetic_order": "none"}, "notes_on_the_results": {"notes": ["Aligned by the mean electrostatic potential, HSE06's valence-band top lies 0.34 eV below r²SCAN+rVV10's, and its conduction-band bottom 0.20 eV above r²SCAN+rVV10's, whose gap is 0.79 eV with the supercell's settings. These values leave out spin–orbit coupling, which narrows the ground state's gap by 0.11 eV. Unless it is said below, a deep level stays put while those edges move, so its depth changes by that edge's shift.", "The level (0/−1) is shallow: no deeper state of its hole was found by a search that began in PBEsol, and a hydrogen-like model with a calculated band mass of 0.61 free-electron masses binds it by roughly 0.069 eV.", "At a charge of −1, it has 1 Si at 1.67 Å, 1 Cd at 2.22 Å and 2 Ag at 2.24 Å, where Te had 1 Si at 2.53 Å, 2 Ag at 2.75 to 2.78 Å and 1 Cd at 2.83 Å, and lies 0.5 Å off the site, and 2 Ag atoms have moved 0.8 to 1.0 Å towards the defect's site.", "These energies put the crystal 60 meV per atom above its competing phases of other formulas, so it is taken as level with them, which narrows the chemical potentials' range or fixes them.", "N₂ is taken as no richer than at 1000 K and 1 bar, and all else is at 0 K. No growth is in equilibrium with so unstable a crystal. Its own atoms' chemical potentials are on average 0.06 eV higher than those that are used, and one element's may be many times that, which would shift the formation energies, but not the levels."]}, "run_times": {"this_property": ["Our DFT code, r²SCAN single point, 2 runs (8 atoms): 10 s (48 k-points) and 22 s (200 k-points) on 4 vCPUs.", "Our DFT code, r²SCAN single point with band energies, 3 runs (8 atoms, 96 k-points): from 16 s (bands at 17 k-points) to 44 s (bands at 180 k-points) on 4 vCPUs, summing to 96 s.", "Our DFT code, HSE06 single point with band energies (8 atoms, 75 k-points, bands at 2 k-points): 2.4 min on 16 vCPUs (AMD EPYC).", "Our DFT code, HSE06 single point (8 atoms, 75 k-points): 1.8 min on 16 vCPUs (AMD EPYC).", "Our DFT code, r²SCAN single point with band energies (8 atoms, 100 k-points, bands at 4 k-points): 16 s on 4 vCPUs (AMD EPYC).", "Our DFT code, r²SCAN DFPT Γ-point phonons, permittivity and Born charges with their ground state (8 atoms, 96 k-points, 648-point k-mesh for the density and further k-points of its own for the field's response): 3.2 min on 16 vCPUs (AMD EPYC).", "pydefect, finite-size charge corrections, 7 runs: 2 s each on 4 vCPUs (AMD EPYC), summing to 14 s.", "Its runs, timed or not, include those on the perfect crystal, and any on an element, but not those behind its hull of competing phases."]}}